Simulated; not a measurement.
{"formula": "C14H10Br2Cu2N4", "space_group": "C2/c", "property": "point defect", "of": {"defect": "C vacancy", "site": ["C", "8f", 0.0017, 0.0735, 0.8263]}, "method": {"name": "DD-RSH-CAM supercell at one k-point, with the atoms held where r²SCAN+rVV10 left them after a search in PBEsol, and corrected for its size, with a higher spin's energy counted from its closed shell's by a second code", "program": "VASP 6.6.1, with our DFT code for the band gap and the permittivities, our DFT code for the energy of a higher spin against its closed shell, and pydefect 0.10.1 for the correction", "known_error": "This sort of defect wasn't checked systematically, but donors' levels deeper than 0.1 eV were 0.4 eV from measured ones on average, and anion vacancies' 0.2 eV. None of those checks against measurement had a state whose energy was counted from its closed shell's by a second code, as one is here."}, "notes": ["The remaining notes are on the crystal's structure and ground state.", "r²SCAN binds monovalent Cu in halides too weakly against divalent Cu and the metal, by 0.3 to 0.5 eV for each Cu atom in our tests against measurement. So it makes the real CuCl, CuBr and CuI unstable, and halides with less Cu too stable.", "r²SCAN+rVV10 puts Cu's and Ag's filled d levels too high, so such a compound's gap is typically 0.6 to 1.1 eV too narrow, and can close."], "caution": "Some of these results are doubtful; see the notes after them.", "structure": {"cell": {"a": 10.616, "b": 16.894, "c": 9.164, "beta": 112.8}, "sites": [["Cu", "8f", 0.02, 0.1578, 0.1233], ["C", "8f", 0.0017, 0.0735, 0.8263], ["C", "8f", 0.0206, 0.2098, 0.8331], ["C", "8f", 0.0727, 0.2777, 0.9394], ["C", "8f", 0.1266, 0.3252, 0.1937], ["C", "8f", 0.1272, 0.3452, 0.8986], ["C", "8f", 0.1727, 0.3963, 0.1576], ["C", "8f", 0.1733, 0.4062, 0.0072], ["N", "8f", 0.0194, 0.1408, 0.9076], ["N", "8f", 0.0735, 0.268, 0.0862], ["H", "8f", -0.0045, 0.0185, 0.884], ["H", "8f", 0.1308, 0.3131, 0.3117], ["H", "8f", 0.1349, 0.3496, 0.7846], ["H", "8f", 0.2095, 0.4423, 0.2465], ["H", "8f", 0.2132, 0.4601, 0.9774], ["Br", "8f", 0.1952, 0.1108, 0.3757]], "relaxed_in": "r²SCAN+rVV10", "starting_structure": "a measured one from the Crystallography Open Database"}, "values": {"host_band_gap_eV": 3.43, "stable_charges": [0], "further_charges_may_be_stable": true, "transition_levels": []}, "ground_state": {"method": "r²SCAN+rVV10", "program": "our DFT code", "energy_above_hull_meV_per_atom": 246, "magnetic_order": "none"}, "notes_on_the_results": {"notes": ["Charges from +2 to −2 were calculated, in a supercell of 128 atoms whose images lie 10.6 Å apart. There, at one mean-value k-point, away from Γ, VASP relaxed ten defect structures with PBEsol, and then, with r²SCAN+rVV10, the best at each charge that the defect held. A relaxation stops, often at its first step in the second functional, once it is predicted to gain under 4 meV more in the first or 8 meV in the second, and that gain is counted. One that runs out of steps may have up to 50 meV left. The size correction (after Kumagai and Oba) uses a static permittivity of 3.6 to 6.6 by axis. Of the two sites on which it settled, it is on the one that is lowest at a charge of 0, by 0.77 eV in PBEsol. Its other charges were started only there, and on another site its levels may differ. Of the seven sites that C has, only three were calculated.", "VASP then ran DD-RSH-CAM on one of the defect's structures and on the perfect cell, with the atoms held. Those are the states that were stable in r²SCAN or might become so, and the hybrid hasn't tested any other charge. The valence-band top is the perfect cell's highest level, moved by r²SCAN's step from its k-point to the true top, and the gap of 3.4 eV is DD-RSH-CAM's by our DFT code. DD-RSH-CAM's share of exact exchange falls from 100% at short range to 24% at long range, which is the inverse of the crystal's electronic permittivity, and is half way between at 0.4 Å. In our tests DD-RSH-CAM gives Cu₂O its measured gap, but makes those of CuCl, CuBr and CuI 0.5 to 0.8 eV too wide.", "The defect seems to be neutral at every Fermi level, with no level found in the gap. No positive state was found to be stable in the gap. No negative state was found to be stable in the gap.", "Counting from the valence-band top, the study from r²SCAN+rVV10's energies, in HSE06's gap of 1.7 eV, has no level in the gap.", "At a charge of 0, with two unpaired electrons and 49% of the atoms' spin on one Cu and one N, one H atom nearby moves 1.3 Å, into the empty site, and then has 1 C at 1.09 Å.", "Where a closed shell's last filled and first empty orbitals lay close in energy and were at least partly localised, our DFT code relaxed it in r²SCAN+rVV10 both without spin and as a triplet. For the charge of 0, where they lay 0.16 eV apart, the triplet was then relaxed in VASP too, and there it lies 0.90 eV lower than the closed shell once the spread carriers have moved with the band edges (0.19 eV lower before), and so takes its place. Our DFT code then ran DD-RSH-CAM on both spins, each held at its own structure in r²SCAN+rVV10. The higher spin's energy is VASP's for the closed shell plus our DFT code's difference, and its atoms' spins are our DFT code's, by Hirshfeld's partition. In DD-RSH-CAM the triplet at 0 is 1.61 eV lower than the closed shell, and takes its place. No state with opposed spins and no net moment was sought.", "At a charge of 0, DD-RSH-CAM leaves a force of 1.1 eV/Å, net of any in the perfect cell, on an atom, so that state might gain up to some tenths of an eV by relaxing.", "It didn't settle on every site, so a lower one may have been missed.", "Each charge's spin was chosen at a k-point that splits degenerate levels, and in PBEsol unless another came close there or a triplet was run as above, so a higher one may be the true one. Only the nearest neighbours are listed, so longer bonds may be left out.", "The study in r²SCAN has these doubts, which the hybrid hasn't tested. A separate search, for the crystal's doping limits, found this defect lower, with a formation energy at the valence-band top of 3.91 eV at a charge of −2, though perhaps on another site. So a stable charge or a level may be missing or wrong here."]}, "run_times": {"this_property": ["Our DFT code, r²SCAN DFPT permittivity and Born charges with their ground state (64 atoms, 60 k-points, further k-points of its own for the field's response): 97 s on 16 vCPUs (Intel Xeon).", "Our DFT code, RPA@r²SCAN dielectric matrix at one q-point with its ground state (64 atoms, 1 k-point, 3,160 empty bands, 100 eV screening cutoff): 4.7 min on 16 vCPUs (Intel Xeon).", "Our DFT code, DD-RSH-CAM single point (64 atoms, 18 k-points): 6.7 min on 32 vCPUs (Intel Xeon).", "Our DFT code, DD-RSH-CAM's screened stand-in single point with band energies (64 atoms, 18 k-points, bands at 1 k-point): 7.1 min on 32 vCPUs (Intel Xeon).", "Our DFT code, r²SCAN single point, 2 runs (64 atoms): 14 s (18 k-points) and 19 s (60 k-points) on 16 vCPUs (AMD EPYC).", "Our DFT code, r²SCAN single point with band energies, 3 runs (64 atoms): from 16 s (36 k-points, bands at 6 k-points) to 35 s (36 k-points, bands at 72 k-points) on 16 vCPUs, summing to 73 s.", "Our DFT code, HSE06 single point with band energies (64 atoms, 18 k-points, bands at 1 k-point): 6.3 min on 32 vCPUs (Intel Xeon).", "Our DFT code, r²SCAN DFPT Γ-point phonons, permittivity and Born charges with their ground state (64 atoms, 60 k-points, further k-points of its own for the field's response): 34 min on 16 vCPUs (Intel Xeon).", "pydefect, finite-size charge corrections, 7 runs: 2 to 4 s each on 4 vCPUs (AMD EPYC), summing to 20 s.", "Our DFT code, r²SCAN+rVV10 relaxation of a supercell's atoms, to compare its spins, 2 runs (127 atoms, 1 k-point): 5.1 min (3 steps) and 7.0 min (spin-polarised, 5 steps) on 4 vCPUs (Intel Xeon).", "Our DFT code, DD-RSH-CAM single point of a supercell, to compare its spins, 2 runs (127 atoms, 1 k-point): 5.2 min and 14 min (spin-polarised) on 4 vCPUs (Intel Xeon).", "Its runs, timed or not, include those on the perfect crystal, and the semilocal search for the defect's structures."]}}